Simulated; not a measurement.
{"formula": "Rb2S2", "space_group": "P-62m", "property": "Seebeck coefficient against doping and temperature", "of": {"carriers": "electrons"}, "method": {"name": "Boltzmann equation at a constant relaxation time, on HSE06's bands with spin–orbit coupling, as our own script fitted them to its levels and r²SCAN's", "program": "The DFT code and BoltzTraP2 26.3.1", "known_error": "In our only tests with gaps over 1 eV in r²SCAN, on three oxides and TiCoSb, whose gaps reach 2.2 eV, it fell short of all 14 measured coefficients, typically by a third."}, "notes": ["BoltzTraP2 interpolated the bands from 124 k-points that symmetry leaves distinct, and misses further points near the edges by about 1 meV.", "Each mass is that of one parabolic band with as many electrons and the same conductivity or Seebeck coefficient.", "While one sign of carrier conducts, the coefficient depends on how the relaxation time changes with energy, and not on its length. The second set of values has scattering in proportion to the density of states, which in doped crystals missed measurements by more, nearly always falling short, and sometimes had the wrong sign.", "Doping only moves the Fermi level in the static crystal's bands, which is crude at 10²¹ per cm³. Phonon drag and polarons are left out, and whether the crystal can be so doped or so heated isn't calculated.", "The remaining notes are on the crystal's structure and ground state.", "The gap in r²SCAN+rVV10 is typically 20 to 30% too narrow, by our tests."], "caution": "Some of these results are doubtful; see the notes after them.", "values": {"net_doping_per_cm3": [1e+18, 1e+19, 1e+20, 1e+21], "seebeck_coefficient_microvolt_per_K": {"300 K": [-451, -258, -98, -41], "600 K": [-551, -354, -175, -80], "900 K": [-620, -423, -237, -110]}, "seebeck_coefficient_with_scattering_by_density_of_states_microvolt_per_K": {"300 K": [-397, -207, -60, 0], "600 K": [-487, -291, -113, -19], "900 K": [-542, -345, -158, -47]}, "seebeck_coefficient_by_axis_microvolt_per_K": {"a": {"300 K": [-444, -250, -89, 5], "600 K": [-528, -331, -145, -7], "900 K": [-574, -376, -183, -26]}, "c": {"300 K": [-453, -260, -101, -45], "600 K": [-558, -362, -183, -87], "900 K": [-632, -436, -250, -118]}}, "conductivity_over_relaxation_time_1e18_per_ohm_m_s": {"300 K": [0.054, 0.54, 5.2, 41], "600 K": [0.052, 0.51, 5.0, 41], "900 K": [0.049, 0.48, 4.7, 40]}, "conductivity_over_relaxation_time_by_axis_1e18_per_ohm_m_s": {"a": {"300 K": [0.022, 0.21, 1.9, 5.6], "600 K": [0.019, 0.19, 1.7, 5.7], "900 K": [0.015, 0.15, 1.3, 5.3]}, "c": {"300 K": [0.12, 1.2, 12, 110], "600 K": [0.12, 1.2, 12, 110], "900 K": [0.12, 1.2, 11, 110]}}, "fermi_level_above_the_conduction_band_bottom_eV": {"300 K": [-0.07, 0.0, 0.1, 0.37], "600 K": [-0.2, -0.08, 0.07, 0.36], "900 K": [-0.35, -0.17, 0.03, 0.33]}, "conductivity_mass_in_electron_masses": {"300 K": [0.52, 0.52, 0.54, 0.68], "600 K": [0.55, 0.55, 0.56, 0.69], "900 K": [0.58, 0.58, 0.6, 0.7]}, "seebeck_mass_in_electron_masses": {"300 K": [0.72, 0.72, 0.76, 1.4], "600 K": [0.78, 0.78, 0.83, 1.4], "900 K": [0.89, 0.9, 0.95, 1.4]}, "highest_power_factor_over_relaxation_time_1e10_W_per_m_K2_s": {"300 K": 6.8, "600 K": 26, "900 K": 49}, "doping_at_that_power_factor_per_cm3": {"300 K": 1e+21, "600 K": 1e+21, "900 K": 1e+21}, "seebeck_coefficient_at_that_power_factor_microvolt_per_K": {"300 K": -41, "600 K": -80, "900 K": -110}, "with_a_coefficient_of_at_least_100_microvolt_per_K": {"highest_power_factor_over_relaxation_time_1e10_W_per_m_K2_s": {"300 K": 5.1, "600 K": 20}, "doping_at_that_power_factor_per_cm3": {"300 K": 6e+19, "600 K": 4e+20}, "seebeck_coefficient_at_that_power_factor_microvolt_per_K": {"300 K": -124, "600 K": -100}}, "gap_of_these_bands_eV": 2.64}, "structure": {"cell": {"a": 8.855, "c": 5.981}, "sites": [["Rb", "3f", 0.3054, 0, 0], ["Rb", "3g", 0.6408, 0, 0.5], ["S", "2e", 0, 0, 0.3228], ["S", "4h", "1/3", "2/3", 0.1786]], "relaxed_in": "r²SCAN+rVV10", "starting_structure": "a calculated one from the Materials Project"}, "ground_state": {"method": "r²SCAN+rVV10", "program": "dft", "energy_above_hull_meV_per_atom": 0, "magnetic_order": "none"}, "notes_on_the_results": {"notes": ["The bands are r²SCAN's, corrected by a fit to HSE06's own levels at 38 k-points. Near the edges the fit misses a point that is left out of it by about 1 meV, on average.", "The bands have a gap of 2.64 eV, against a gap of 1.87 eV in r²SCAN with spin–orbit coupling.", "Within 0.3 eV of their bottom, the conduction bands have minima at A (one valley). Valleys with a barrier of under 15 meV between them count as one.", "The values without an axis are for grains of all orientations side by side. It can conduct under 5% as well in the plane of a and b as it does at best, so the coefficient there is of little use.", "The highest power factor is sought among the dopings of 10¹⁷ to 10²¹ per cm³ that give the coefficient the carriers' own sign, and leave the Fermi level within 0.5 eV of the gap. At 300, 600 and 900 K it is still rising at one of those limits. At 300 and 600 K its coefficient is under 100 μV/K in size, so the carriers' own conduction of heat would leave a poor thermoelectric."]}, "run_times": {"this_property": ["r²SCAN single point, 2 runs (12 atoms): 10 s (36 k-points) and 16 s (175 k-points) on 4 vCPUs (AMD EPYC).", "r²SCAN single point with band energies (12 atoms, 36 k-points, bands at 45 k-points): 9 s on 16 vCPUs (AMD EPYC).", "r²SCAN single point with band energies, 2 runs (12 atoms, 36 k-points): 13 s (bands at 13 k-points) and 15 s (bands at 11 k-points) on 4 vCPUs (AMD EPYC).", "r²SCAN+SOC single point with band energies, 4 runs (12 atoms, 36 k-points): from 12 s (bands at 20 k-points) to 46 s (bands at 99 k-points) on 16 vCPUs (AMD EPYC), summing to 1.7 min.", "r²SCAN+SOC single point with band energies (12 atoms, 36 k-points, bands at 1 k-point): 20 s on 4 vCPUs (AMD EPYC).", "Gaussian-process model of a hybrid's correction to the bands, 3 runs: 1 to 2 s each on 4 vCPUs (AMD EPYC), summing to 4 s.", "HSE06+SOC single point with band energies, 2 runs (12 atoms, 12 k-points, light settings): 3.8 min (bands at 15 k-points) and 5.0 min (bands at 19 k-points) on 16 vCPUs (AMD EPYC).", "BoltzTraP2, band interpolation and Boltzmann transport (12 atoms, 18 bands, 124 irreducible k-points): 4 s on 4 vCPUs (AMD EPYC).", "BoltzTraP2, band interpolation and search for valleys (12 atoms, 18 bands, 124 irreducible k-points): 3 s on 4 vCPUs (AMD EPYC).", "Together these used 2.9 vCPU-hours."]}}